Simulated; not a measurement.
{"formula": "CaGdON", "space_group": "P4/mmm", "property": "magnetic ground state among collinear orders", "method": {"name": "r²SCAN", "program": "dft", "known_error": "On compounds whose moments are Gd's in our tests, it told rightly whether a magnet has a net moment or is an antiferromagnet in 74 of 88, and gave a net moment to 14 of the 68 antiferromagnets. Its competing phases and elements may have used any of our builds. Put on one zero, their energies agreed within 0.13 meV per atom in nine of ten, but about one magnetic run in fifty ended in another state."}, "notes": ["The moments are spins alone, and a site's is that within a sphere whose radius is about 0.4 of its atom's shortest bond."], "caution": "Some of these results are doubtful; see the notes after them.", "values": {"magnetic_order": "ferromagnetic", "kind_of_order_is_decided_in_this_method": false, "net_moment_μB_per_formula_unit": 7.0, "magnetisation_T": 1.39, "site_moments_μB": {"Gd": 6.91, "N": -0.09}, "list_of_orders": [{"order": "parallel spins", "energy_meV_per_magnetic_atom": 0}, {"order": "spins opposed in none of the Gd–Gd pairs at 3.46 Å and 1/3 at 4.90 Å", "energy_meV_per_magnetic_atom": 0.2}, {"order": "spins opposed in 1/4 of the Gd–Gd pairs at 3.46 Å and 2/3 at 4.90 Å", "energy_meV_per_magnetic_atom": 3.1}, {"order": "spins opposed in half of the Gd–Gd pairs at 3.46 Å and 2/3 at 4.90 Å", "energy_meV_per_magnetic_atom": 5.7}, {"order": "spins opposed in half of the Gd–Gd pairs at 3.46 Å and all at 4.90 Å", "energy_meV_per_magnetic_atom": 5.8}]}, "structure": {"cell": {"a": 3.464, "c": 4.906}, "sites": [["Ca", "1a", 0, 0, 0], ["Gd", "1d", 0.5, 0.5, 0.5], ["O", "1c", 0.5, 0.5, 0], ["N", "1b", 0, 0, 0.5]], "relaxed_in": "r²SCAN", "starting_structure": "a calculated one from the Open Quantum Materials Database"}, "ground_state": {"method": "r²SCAN", "program": "dft", "energy_above_hull_meV_per_atom": 50}, "notes_on_the_results": {"notes": ["By their coarse meshes of k-points, the list's energies can be several meV off.", "The magnetic order is undecided, since the lowest states are too close to rank with confidence. One of them has opposed spins and no net moment, and the values are for another. The pairs that O or N bridges at over 140° are Gd–N–Gd at 4.90 Å (180°); and Gd–O–Gd at 4.91 Å (180°).", "This is the lowest state found from seven collinear starts. The list's distances and energies, per Gd, are from rougher runs with fewer k-points, on the structure relaxed from parallel spins. With the full k-points, and relaxed only where that promised a gain, the best other state lies 0.2 meV per Gd higher. The gap depends on the order: in r²SCAN and on the same k-points, another state, with opposed spins and no net moment, has a gap that is 0.24 eV wider. The list leaves out further states, from +8.7 up.", "In r²SCAN, a gap as narrow as this crystal's is often half the real one, or less."]}}